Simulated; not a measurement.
{"formula": "CrN", "space_group": "I4_1md", "property": "Bader charges", "method": {"name": "r²SCAN, with Bader's analysis of the density", "program": "our DFT code", "known_error": "In our tests on over 100 crystals, our DFT code's and VASP's mean charges of an element differed by 0.01 e in the median, and by about 0.3 e at most, in perchlorates, where our DFT code's match a calculation with all the electrons."}, "notes": ["A Bader charge is not an oxidation state: in a salt it's usually smaller, and in an alloy it also counts how the atoms share the space.", "Our own script averages the atoms' charges, and gives any maximum of the density on a bond between two like atoms of a non-metal or metalloid to those atoms.", "Electrons between the atoms, as in an electride, count as an atom's unless the density has a maximum there.", "The remaining notes are on the crystal's structure and ground state.", "r²SCAN can give a metal moments that are too large, or that the real one lacks, and can choose the wrong order."], "caution": "The crystal's structure or ground state is in some doubt; see the notes after the results.", "values": {"mean_charges_e": {"Cr": 1.38, "N": -1.38}, "mean_basin_volumes_Å3": {"Cr": 7.7, "N": 8.8}}, "structure": {"cell": {"a": 2.665, "c": 9.294}, "sites": [["Cr", "4a", 0, 0, 0], ["N", "4a", 0, 0, 0.4164]], "relaxed_in": "r²SCAN", "starting_structure": "a calculated one from the Alexandria database"}, "ground_state": {"method": "r²SCAN", "program": "our DFT code", "energy_above_hull_meV_per_atom": 360, "magnetic_order": "antiferromagnetic"}, "notes_on_the_results": {"notes": ["The remaining notes are on the crystal's structure and ground state.", "The crystal lies 360 meV per atom above another structure of this formula, a measured one (COD 9016422) in space group Fm-3m.", "In its magnetic order, a distortion strains the crystal by up to 1.1% and shifts atoms by up to 0.04 Å, which is averaged out in the structure that is given."]}, "run_times": {"this_property": ["Our DFT code, r²SCAN single point with Bader charges (8 atoms, 1,344 k-points, spin-polarised): 35 s on 16 vCPUs (AMD EPYC)."]}}